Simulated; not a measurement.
{"subject": "Segregation of N as an interstitial to the Σ7 (321)[-111] symmetric tilt boundary of RuAl (CsCl type)", "series": ["Guests as interstitials at the Σ7 (321)[-111] symmetric tilt boundary of RuAl (CsCl type), in which the guest changes", "N as an interstitial at the grain boundaries of RuAl (CsCl type), in which the boundary changes"], "method": "Plane-wave PAW r²SCAN, at a cutoff of 510 eV, with no spin–orbit coupling, zero-point energy or entropy. The periodic cell has 180 sites and one guest for every 1.00 nm² of the boundary, 9.4 Å from its images. Its size is fixed, and its second boundary, whose atoms are held, is 12.2 Å away. The learned potential PET-MAD proposed forms at the boundary from 66 starts. r²SCAN relaxed 6 of those forms, mostly the likeliest to be lowest. The perfect crystal, in a cell of 128 sites, was searched likewise. Throughout, the perfect crystal included, the guest is an added atom. It may prefer another sort of site, which isn't compared here. A guest beside a vacancy wasn't tried, and a large one may lie lower there. Relaxations ran to 0.015 eV/Å, looser than the program's default, on 4 k-points with a Gaussian smearing of 0.25 eV. Each energy is a single point on 23 k-points, at a smearing of 0.15 eV, with a search for lower electronic states, extrapolated to no smearing. In those the program solves a few k-points and interpolates to the rest, which isn't its default, and the search's trials take a coarser mesh. The other cells' meshes are about as dense. The other methods are such single points on r²SCAN's lowest structures, scaled to their own volume of RuAl: PBEsol (480 eV, lengths × 0.9975) and RPBE (480 eV, lengths × 1.0131). Neighbours are an element's atoms up to 1.25 times as far as its nearest. A segregation energy is a form's energy less that of the guest's lowest form in the perfect crystal, so a negative one means that the boundary binds it. Whether the guest would dissolve or precipitate isn't tested.", "known_errors": "In our tests on 6 cases in conducting compounds, twice the area moved the lowest segregation energy by 0.03 eV on average (3% of the mean size, and at most 0.05 eV), and the change in the work of separation by 0.02 eV on average (2% of the mean size, and at most 0.03 eV). Harder searches on other potentials found a form over 0.05 eV lower, in the bulk or at the boundary, in 1 of 20 random cases, and on the faces in 1 of 20. The wider cells were of NiAl, RuAl and TiN, the searches were in those, ZrN and TaN, and neither had a silicide or an antisite. An added guest in a conducting compound has many forms. ", "lab_check": "Too few measurements could be compared to pass or fail our segregation energies in conducting compounds. Against the only one, a loosely measured free energy in NiAl, r²SCAN bound the guest too strongly, by 438% of the measured size.", "clean_boundary": {"method": "r²SCAN", "crystal": "CsCl type", "sigma": 7, "disorientation_deg": 38.21, "energy_J_m2": 1.542, "excess_volume_A": 0.24, "work_of_separation_J_m2": 3.82, "roomiest_hole_radius_A": 1.94, "roomiest_hole_radius_in_the_bulk_A": 1.67, "repeat_in_coincidence_cells": 1, "found_by": "A search of 764 trials on interatomic potentials, ranked by the learned PET-MAD, varied the grains' slide, the boundary's number of atoms and its repeat, at the crystal's composition. r²SCAN relaxed the lowest candidates, and this is the lowest of those that ended soundly, or the simplest that ties with it."}, "in_the_perfect_crystal": [{"form": "interstitial", "r²SCAN": {"nearest_site_of_the_clean_cell_A": 1.49, "guest_to_neighbours_A": {"Al": [1.83, 1.83], "Ru": [2.1, 2.1, 2.1, 2.1]}, "guest_Voronoi_volume_A3": 8.0, "largest_move_of_the_host_A": 0.33, "guest_Bader_charge_e": -1.75}}], "at_the_boundary": [{"form": "interstitial, on the plane", "such_places_per_nm2": 3.0, "r²SCAN": {"nearest_site_of_the_clean_cell_A": 1.75, "guest_to_neighbours_A": {"Al": [1.98, 2.0], "Ru": [2.01, 2.01, 2.02, 2.02]}, "guest_Voronoi_volume_A3": 8.2, "largest_move_of_the_host_A": 0.24, "guest_Bader_charge_e": -1.6, "segregation_energy_eV": -0.7}}, {"form": "interstitial, 1.1 Å from the plane", "such_places_per_nm2": 3.0, "r²SCAN": {"nearest_site_of_the_clean_cell_A": 1.84, "guest_to_neighbours_A": {"Ru": [1.94, 1.97, 2.07], "Al": [2.01, 2.02]}, "guest_Voronoi_volume_A3": 9.2, "largest_move_of_the_host_A": 0.15, "guest_Bader_charge_e": -1.55, "segregation_energy_eV": -0.29}}, {"form": "interstitial, 1.3 Å from the plane", "such_places_per_nm2": 3.0, "r²SCAN": {"nearest_site_of_the_clean_cell_A": 1.52, "guest_to_neighbours_A": {"Al": [1.95, 1.98], "Ru": [1.97, 2.01, 2.11, 2.35]}, "guest_Voronoi_volume_A3": 9.0, "largest_move_of_the_host_A": 0.57, "guest_Bader_charge_e": -1.62, "segregation_energy_eV": -0.27}}, {"form": "interstitial, 1.5 Å from the plane", "such_places_per_nm2": 3.0, "r²SCAN": {"nearest_site_of_the_clean_cell_A": 1.43, "guest_to_neighbours_A": {"Al": [1.96, 1.98], "Ru": [2.02, 2.09, 2.12, 2.2]}, "guest_Voronoi_volume_A3": 8.9, "largest_move_of_the_host_A": 0.56, "guest_Bader_charge_e": -1.62, "segregation_energy_eV": -0.25}}, {"form": "interstitial, 1.3 Å from the plane", "such_places_per_nm2": 3.0, "r²SCAN": {"nearest_site_of_the_clean_cell_A": 1.76, "guest_to_neighbours_A": {"Al": [1.97, 1.97], "Ru": [2.02, 2.12, 2.13, 2.26]}, "guest_Voronoi_volume_A3": 9.2, "largest_move_of_the_host_A": 0.21, "guest_Bader_charge_e": -1.63, "segregation_energy_eV": -0.2}}, {"form": "interstitial, 0.8 Å from the plane", "such_places_per_nm2": 3.0, "r²SCAN": {"nearest_site_of_the_clean_cell_A": 1.56, "guest_to_neighbours_A": {"Al": [1.87, 1.89], "Ru": [2.02, 2.11, 2.13]}, "guest_Voronoi_volume_A3": 10.0, "largest_move_of_the_host_A": 0.35, "guest_Bader_charge_e": -1.7, "segregation_energy_eV": -0.18}}], "lowest_form": {"segregation_energy_eV": {"r²SCAN": -0.7, "PBEsol": -0.79, "RPBE": -0.7}, "agreement": "The methods agree on the sign. In r²SCAN, PBEsol and RPBE the boundary binds the guest. They span 0.09 eV, or 11% of the largest."}, "cohesion": {"method": "The cell is parted at the weakest cut that was found for the clean boundary (others may be as weak) by 13 Å of vacuum, with a dipole correction, and relaxed. The change in the work of separation is the guest's energy on the faces less that in its lowest form at the boundary (Rice and Wang's measure), so a positive one strengthens it and a negative one embrittles it. This is ideal brittle parting, with no plasticity, and it matters only as far as the guest gathers there. r²SCAN relaxed 3 of the potential's forms on the faces.", "lab_check": "Too few measurements could be compared to pass or fail our changes to cohesion in conducting compounds. r²SCAN had the right sign for 0 of 2 guests that mechanical tests find to strengthen NiAl's boundaries, or for 2 of 2 with the guest left where the cut finds it. No other compound was checked.", "doubts": ["Some of these results are doubtful; see the notes after them."], "with_the_guest_in_its_lowest_form_on_or_just_under_either_face": {"form": "added, in the outermost plane of a face that ends in Al and Ru", "r²SCAN": {"guest_to_neighbours_A": {"Ru": [1.94, 1.96, 1.98], "Al": [2.01]}, "largest_move_of_the_host_A": 0.27, "guest_Bader_charge_e": -1.2, "change_in_work_function_eV": 0.06, "segregation_energy_eV": -1.47}, "change_in_work_of_separation_eV_per_guest": {"r²SCAN": -0.77, "PBEsol": -0.89, "RPBE": -0.95}, "at_this_coverage": {"r²SCAN": {"J_m2": -0.12, "percent_of_the_clean_work": -3.2}}, "agreement": "The methods agree on the sign. In r²SCAN, PBEsol and RPBE it lowers the work of separation of the boundary. They span 0.18 eV, or 19% of the largest."}, "with_the_guest_left_where_that_cut_finds_it": "the same form", "notes_on_the_results": {"doubts": ["In r²SCAN, on the faces, the cell without the guest is magnetic, which may be an artefact."]}}, "structure": {"about": "The lowest form at the boundary, relaxed in r²SCAN, in Å, from the guest outwards. The boundary is normal to z.", "cell": [[8.611, -6.444, 0.0], [6.889, 6.444, 0.0], [0.0, 0.0, 24.395]], "atoms": "N 0.00 0.00 0.00; Al 1.23 -0.16 1.54; Al 1.26 -0.28 -1.53; Ru -1.49 -0.05 1.34; Ru -1.47 -0.17 -1.36; Ru 0.12 -2.01 0.03; Ru 0.21 1.99 -0.25; Al -2.43 1.98 -0.17; Al -2.41 -2.09 0.03; Al -0.53 1.59 -2.93; Al 2.84 1.95 -0.18; Al -0.77 -2.49 2.27; Al -0.56 1.70 2.98; Al 2.81 -2.07 0.04; Al -0.70 -2.63 -2.21; Ru 0.21 -0.61 3.75; Ru 0.24 -0.75 -3.73; Ru 1.85 -2.54 2.20; Ru 2.04 1.60 -2.85; Ru 2.02 1.75 2.84; Ru 1.91 -2.66 -2.13; Ru 3.72 -0.09 1.31; Ru 3.76 -0.20 -1.31; Al -4.06 -0.22 -1.38; Al -4.09 -0.10 1.39; Al -0.65 4.42 0.04; Al -2.35 -0.76 -3.75; Al -2.38 -0.62 3.77; Ru -3.13 1.57 -2.83; Al 1.07 -4.42 -0.09; Ru -3.15 1.71 2.82; Al 1.01 3.86 -2.23; Ru -1.54 3.80 -2.13; Ru -3.26 -2.61 -2.15; Al 0.93 4.00 2.29; Ru -3.34 -2.48 2.21; Ru 1.88 4.32 0.05; Al 2.79 -0.63 3.75; Ru -1.49 -4.49 -0.04; Al 2.83 -0.77 -3.73; Ru -1.63 3.94 2.21; Ru -4.98 1.97 -0.04; Al 1.14 1.10 -5.26; Al 4.37 -2.48 2.28; Ru 0.30 -4.74 2.83; Al 1.09 1.24 5.28; Al 1.02 -2.92 4.60; Al 1.08 -3.06 -4.55; Ru -1.46 1.10 -5.28; Al 4.46 -2.62 -2.21; Ru -1.55 -2.93 4.56; Ru 0.32 -4.88 -2.82; Ru -1.51 1.23 5.32; Al 4.63 1.58 -2.85; Ru -1.50 -3.07 -4.54; Ru 0.23 3.39 -4.55; Al 4.61 1.69 2.88; Ru 5.37 -2.08 0.06; Ru 0.17 3.53 4.59; Al -2.37 3.39 -4.54; Ru -4.93 -0.74 -3.71; Ru -4.96 -0.61 3.74; Al -0.67 -1.08 6.13; Al -0.63 -1.22 -6.11; Al -2.42 3.52 4.60; Al 2.80 3.40 -4.56; Al 2.75 3.53 4.61; Al 6.27 -0.10 1.40; Al 6.31 -0.22 -1.39; Ru 1.91 -1.07 6.13; Ru 1.96 -1.22 -6.10; Ru 3.71 1.10 -5.26; Ru 3.62 -2.94 4.58; Ru 3.66 1.23 5.29; Al -5.69 1.57 -2.87; Ru 5.38 -0.62 3.73; Ru 3.67 -3.07 -4.54; Ru 5.41 -0.75 -3.71; Al -5.71 1.68 2.90; Al -4.03 1.10 -5.25; Ru -6.61 -0.16 -1.30; Ru -6.64 -0.08 1.32; Al -4.07 1.24 5.28; Al -0.63 5.67 -3.71; Al -0.66 5.83 3.74; Ru -3.21 -1.21 -6.11; Ru -3.26 -1.06 6.13; Al -0.63 -5.21 5.27; Al -0.58 -5.35 -5.24; Al -0.67 2.92 -6.95; Al -0.71 3.07 6.97; Al 4.50 -1.07 6.12; Ru 1.93 -5.21 5.29; Ru 0.28 0.64 -7.65; Al 4.54 -1.21 -6.09; Ru 0.20 0.79 7.68; Ru 0.16 -3.38 6.96; Ru 1.98 -5.35 -5.26; Ru 1.93 2.93 -6.93; Ru 0.21 -3.52 -6.93; Ru 1.88 3.07 6.97; Al -2.31 0.63 -7.63; Al -2.38 0.78 7.69; Al -2.43 -3.38 6.95; Al -2.39 -3.52 -6.94; Al 2.87 0.63 -7.62; Ru -1.48 5.23 -6.09; Ru -3.23 2.93 -6.93; Al 2.79 0.78 7.67; Al 2.73 -3.38 6.96; Al 2.78 -3.53 -6.94; Ru -3.28 3.07 6.97; Ru -1.53 5.38 6.13; Al -5.79 -1.21 -6.10; Al -5.84 -1.06 6.13; Al 1.04 -1.51 8.51; Al 1.09 -1.69 -8.47; Ru -1.55 -1.53 8.50; Ru -1.50 -1.69 -8.49; Ru -4.89 0.65 -7.65; Ru -4.97 0.79 7.68; Ru 3.62 -1.52 8.50; Ru 3.67 -1.68 -8.48; Ru 5.37 0.79 7.68; Ru 5.44 0.64 -7.64; Al -4.07 -1.68 -8.47; Al -4.13 -1.50 8.51; Al 1.07 -5.66 7.68; Al 1.14 -5.81 -7.62; Al 1.00 2.45 -9.34; Ru 0.22 4.76 -8.48; Al 0.95 2.59 9.36; Ru 0.17 4.92 8.51; Ru -1.58 2.42 -9.40; Ru -1.62 2.61 9.38; Al -0.47 0.17 -9.92; Al -2.35 4.76 -8.47; Al -0.60 0.35 10.00; Al -2.40 4.94 8.51; Al -0.77 -3.85 9.36; Al -0.72 -3.99 -9.34; Ru 2.08 0.17 -10.03; Ru 1.96 0.36 10.08; Ru 1.83 -3.84 9.38; Ru 3.58 2.42 -9.40; Ru 3.55 2.61 9.38; Ru 1.86 -4.02 -9.40; Ru -3.09 0.17 -10.03; Al -4.16 2.45 -9.34; Ru -3.21 0.36 10.09; Al -4.22 2.59 9.36; Al 4.69 0.17 -9.92; Al 4.56 0.35 10.00; Ru 0.09 -2.05 10.89; Ru 0.19 -2.19 -10.90; Al -2.46 -2.04 10.82; Al -2.36 -2.23 -10.81; Al 2.70 -2.04 10.82; Al 2.80 -2.23 -10.81; Al -5.64 0.17 -9.92; Al -5.77 0.35 10.00; Al -0.64 4.21 -10.81; Al -0.74 4.41 10.82; Ru 1.91 4.25 -10.90; Ru 1.81 4.39 10.89; Al 0.97 -0.18 -12.17; Ru -1.58 -0.14 -12.11; Ru 5.26 -2.05 10.89; Ru 0.19 2.21 12.11; Ru 5.36 -2.19 -10.90; Ru 7.13 0.36 10.08; Ru 7.24 0.17 -10.03; Al -2.40 2.25 11.98; Al 2.77 2.25 11.98; Ru 3.58 -0.14 -12.11; Al 1.04 -4.19 11.98; Al -4.20 -0.18 -12.17; Ru -1.54 -4.23 12.11; Ru -4.98 2.21 12.11; Al 6.13 -0.18 -12.17; Ru -6.75 -0.14 -12.11"}, "run_times": ["relaxations with the learned potential PET-MAD, which propose the guest's sites, 3 runs (128 to 180 atoms): 101 to 404 s each on 16 vCPUs (AMD EPYC, Intel Xeon).", "r²SCAN relaxation, 12 runs (128 to 181 atoms): 128 to 620 s each on 8 vCPUs (AMD EPYC, Intel Xeon).", "r²SCAN single point, with a search for lower electronic states, in the DFT code, 11 runs (128 to 181 atoms): 37 to 62 s each on one H200.", "PBEsol stresses of the perfect crystal, for its lattice, in the DFT code (2 atoms): 5 s on 16 vCPUs (AMD EPYC).", "PBEsol single point, with a search for lower electronic states, in the DFT code (129 atoms): 23 s on one H100.", "PBEsol single point, with a search for lower electronic states, in the DFT code, 5 runs (128 to 181 atoms): 22 to 43 s each on one H200.", "RPBE stresses of the perfect crystal, for its lattice, in the DFT code (2 atoms): 5 s on 16 vCPUs (AMD EPYC).", "RPBE single point, with a search for lower electronic states, in the DFT code, 5 runs (129 to 181 atoms): 22 to 51 s each on one H200.", "RPBE single point, with a search for lower electronic states, in the DFT code (128 atoms): 24 s on one H100.", "r²SCAN single point, with a search for lower electronic states, in the DFT code (180 atoms): 1,148 s on 16 vCPUs (AMD EPYC).", "r²SCAN relaxation, 5 runs (180 to 181 atoms): 26 to 39 s each on one H200."]}